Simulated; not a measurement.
{"formula": "ErMoO4Cl", "space_group": "C2/m", "property": "elastic stiffness", "method": {"name": "r²SCAN, from the stresses under strains of about 1% with the atoms relaxed, at 0 K", "program": "our DFT code", "known_error": "In our tests of r²SCAN on semiconductors and insulators without moments, the bulk modulus was typically 6% from the measured one (167 crystals), and the shear modulus 4%, mostly too high (57)."}, "notes": ["The constants are the independent ones, in Voigt's notation, with x along a and y in the plane of a and b.", "The first three moduli are a polycrystal's, as Hill's means of Reuss's and Voigt's bounds, and they give the sound speeds and the Debye temperature. The hydrostatic bulk modulus is a single crystal's, in the limit of zero pressure. The minimum conductivity is Cahill's estimate of what vibrations alone would carry in the same solid fully disordered, at high temperature, and isn't the crystal's.", "An elastically stable crystal can still have unstable vibrations.", "With 4f held in the core, any softening from those electrons' order or their response to a strain is left out. In our tests on 19 such crystals of trivalent lanthanides, eight of them elements, the bulk modulus was typically 4% from the measured one.", "The remaining notes are on the crystal's structure and ground state.", "Er is calculated as trivalent, with its 4f electrons held in the core, so their moment and levels are left out. Its PAW file is pslibrary's, regenerated with an added f projector that was set by agreement with VASP.", "The gap in r²SCAN is usually too narrow, but the 4f levels that are left out, above all Pr's and Tb's, can really lie inside a wide gap, and make the real one narrower still."], "caution": "Some of these results are doubtful; see the notes after them.", "structure": {"cell": {"a": 10.157, "b": 7.162, "c": 6.785, "beta": 107.41}, "sites": [["Er", "4i", 0.2229, 0, 0.1105], ["Mo", "4i", 0.3626, 0, 0.7314], ["O", "4i", 0.2954, 0, 0.4636], ["O", "4i", 0.4569, 0, 0.1989], ["O", "8j", 0.2006, 0.309, 0.1534], ["Cl", "4i", 0.0093, 0, 0.7645]], "relaxed_in": "r²SCAN", "starting_structure": "a calculated one from the Materials Project"}, "values": {"bulk_modulus_GPa": 83.1, "shear_modulus_GPa": 21.2, "young_modulus_GPa": 58.6, "poisson_ratio": 0.38, "elastically_stable": true, "elastic_constants_GPa": {"C11": 161, "C12": 46.4, "C13": 70.9, "C22": 169, "C23": 29.1, "C33": 132, "C44": 16.7, "C55": 38.8, "C66": 4.9, "C15": 9.5, "C25": -2.9, "C35": -4.3, "C46": 6.0}, "density_g_per_cm3": 5.11, "hydrostatic_bulk_modulus_GPa": 82.3, "bulk_modulus_bounds_GPa": [82.3, 83.9], "shear_modulus_bounds_GPa": [9.3, 33.1], "universal_anisotropy_index": 13, "bulk_over_shear_modulus": 3.92, "young_moduli_along_x_y_z_GPa": [113, 154, 98.8], "linear_compressibilities_along_x_y_z_per_TPa": [2.68, 4.29, 5.19], "longitudinal_sound_speed_km_per_s": 4.67, "transverse_sound_speed_km_per_s": 2.04, "mean_sound_speed_km_per_s": 2.3, "debye_temperature_K": 267, "minimum_lattice_thermal_conductivity_W_per_m_K": 0.74}, "ground_state": {"method": "r²SCAN", "program": "our DFT code", "energy_above_hull_meV_per_atom": 0, "magnetic_order_without_4f_moments": "none"}, "notes_on_the_results": {"notes": ["The crystal is so anisotropic that its polycrystal's shear modulus, and what follows from that, is only a rough guide."]}, "run_times": {"this_property": ["Our DFT code, r²SCAN relaxation in a fixed cell for the elastic constants, 9 runs (14 atoms, 84 k-points): from 14 s (4 steps) to 28 s (6 steps) on 16 vCPUs (AMD EPYC), summing to 2.9 min."]}}